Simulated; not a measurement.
{"formula": "NaBiSi2O6", "space_group": "C2/c", "property": "orbital make-up of the electronic states", "method": {"name": "r²SCAN, with Löwdin's projections of the states", "program": "our DFT code", "known_error": "In our tests on 61 crystals, our DFT code and VASP agreed within 0.05 eV on a centre and 1 point on a share nine times in ten, but another choice of orbitals often changes a share by 10 to 60% of itself, and typically moves a centre by 0.1 eV, or by 0.3 for an early metal's d and 0.7 for a metal's p."}, "notes": ["Our DFT code projects the states on free atoms' orbitals, made orthogonal by Löwdin's method, and our own script averages over energy, so counts and shares are approximate.", "A shell's centre is the mean energy of the middle 80% of its filled states, over all its element's atoms, and its marks are the means around their 10% and 90% points. Its count includes its share of the bonds, so a formally empty shell has one too.", "What a shell has below the lowest energy that is counted, as in the 2s bands of N, O and F, is left out, so its count can be short.", "Energies are from the valence-band top, and states are counted down to −12 eV, or −17 for Bi 6s. A shell may have gaps between its marks, so its centre is a mean and needn't be a level. Weight in a distant band can pull a mark far out, and the centre too.", "The shares of the highest filled and the lowest empty state are means over any states that are degenerate with them. Those within 0.3 eV can differ, since a flatter band nearby can outweigh that state.", "The rest of the states lies in shells that aren't named, such as most elements' outer s, or in no orbital, as between the atoms. Most metals' empty p shells aren't projected on, so their neighbours' counts and shares take in part of that weight.", "These states are calculated without spin–orbit coupling, which would split Bi 6p.", "The remaining notes are on the crystal's structure and ground state.", "With spin–orbit coupling a gap in r²SCAN is usually too narrow, so it needn't be nearer the real one than the gap without."], "values": {"filled_shells": {"Bi 6s": {"electrons_per_atom": 1.7, "centre_eV": -7.84, "lower_mark_eV": -9.8, "upper_mark_eV": -0.7}, "Bi 6p": {"electrons_per_atom": 1.3, "centre_eV": -3.79, "lower_mark_eV": -5.4, "upper_mark_eV": -1.2}, "Si 3p": {"electrons_per_atom": 0.9, "centre_eV": -4.71, "lower_mark_eV": -7.6, "upper_mark_eV": -2.0}, "O 2p": {"electrons_per_atom": 5.1, "centre_eV": -2.84, "lower_mark_eV": -6.4, "upper_mark_eV": -0.8}}, "shares_within_0.3_eV_of_the_valence_band_top_percent": {"O 2p": 81, "Bi 6s": 11, "Bi 6p": 4, "Si 3p": 1, "the rest": 3}, "shares_within_0.3_eV_of_the_conduction_band_bottom_percent": {"Bi 6p": 70, "O 2p": 14, "Si 3p": 2, "the rest": 13}, "shares_of_the_highest_filled_state_percent": {"O 2p": 82, "Bi 6s": 11, "Bi 6p": 4, "Si 3p": 1, "the rest": 3}, "shares_of_the_lowest_empty_state_percent": {"Bi 6p": 71, "O 2p": 11, "Si 3p": 2, "the rest": 16}}, "structure": {"cell": {"a": 10.293, "b": 9.545, "c": 5.282, "beta": 103.63}, "sites": [["Na", "4e", 0, 0.0895, 0.25], ["Bi", "4e", 0, 0.7136, 0.25], ["Si", "8f", 0.2211, 0.4072, 0.2565], ["O", "8f", 0.1179, 0.1133, 0.67], ["O", "8f", 0.1351, 0.2693, 0.1655], ["O", "8f", 0.1792, 0.4772, 0.5136]], "relaxed_in": "r²SCAN", "starting_structure": "a calculated one from the Alexandria database"}, "ground_state": {"method": "r²SCAN", "program": "our DFT code", "energy_above_hull_meV_per_atom": 20, "magnetic_order": "none"}, "notes_on_the_results": {"notes": ["The remaining notes are on the crystal's structure and ground state.", "Without spin–orbit coupling, a wide gap in r²SCAN of an oxide of Bi is typically within about 10% of the measured edge of absorption."]}, "run_times": {"this_property": ["Our DFT code, r²SCAN single point with density of states (20 atoms, 80 k-points, 704-point k-mesh for the density of states): 60 s on 16 vCPUs (Intel Xeon)."]}}